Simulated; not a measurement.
{"formula": "TaNb15", "space_group": "Cmmm", "property": "relaxed structure and formation energy", "method": {"name": "r²SCAN", "program": "dft", "known_error": "On alloys and other crystals with few anions or none in our tests, it missed measured formation enthalpies by 0.05 eV per atom and volumes by 1.5% on average. Its competing phases and elements may have used any of our builds. Put on one zero, their energies agreed within 0.13 meV per atom in nine of ten, but about one magnetic run in fifty ended in another state."}, "notes": ["A learned potential took the relaxation's first steps, and DFT finished it. No distortion of lower symmetry was looked for, except any that an order of spins or orbitals brings, so the crystal may be unstable against one.", "The values with spin–orbit coupling rest on a further run, with no atom moved. All the others leave it out.", "The hull is built from a list of measured and predicted phases of these elements, in the same method. Most of those were relaxed by a learned potential and then loosely by DFT, which in a few left the potential's cell as it was.", "In our tests the cohesive energies of 22 transition metals missed by 0.4 eV per atom on average, and a compound carries its elements' errors in proportion.", "The states at the Fermi level are averaged over about 0.1 eV.", "A label such as Nb1 counts that element's sites, in the structure's order.", "The formation energy is relative to bcc Ta and bcc Nb.", "Our list of phases has no other structure of this formula, so none was compared."], "values": {"formation_energy_eV_per_atom": 0.0, "energy_above_hull_meV_per_atom": 1, "cohesive_energy_eV_per_atom": 6.53, "band_gap_eV": 0.0, "states_at_fermi_level_per_eV_per_atom": 1.37, "unenhanced_sommerfeld_coefficient_mJ_per_K2_per_mol_of_atoms": 3.23, "density_g_per_cm3": 9.07, "volume_Å3_per_atom": 18.02, "magnetic_order": "none", "formation_energy_with_spin_orbit_eV_per_atom": -0.001, "band_gap_with_spin_orbit_eV": 0.0, "states_at_fermi_level_with_spin_orbit_per_eV_per_atom": 1.37, "dimensions_of_bonding": 3, "is_polar": false, "nearest_neighbours_Å": {"Nb–Nb": 2.85, "Ta–Nb": 2.86}, "neighbours": {"Ta": "14 Nb (8 at 2.86 to 2.88 and 6 at 3.28 to 3.30 Å)", "Nb1": "12 Nb (4 at 2.86, 4 at 2.87 and 4 at 3.30 Å) and 2 Ta at 3.30 Å", "Nb2, Nb3 and Nb5": "14 Nb (8 at 2.85 to 2.88 and 6 at 3.29 to 3.33 Å)", "Nb4": "12 Nb (6 at 2.85 to 2.86 and 6 at 3.30 to 3.31 Å) and 2 Ta at 2.86 Å", "Nb6": "13 Nb (8 at 2.85 to 2.88 and 5 at 3.30 to 3.33 Å) and 1 Ta at 3.28 Å", "Nb7": "13 Nb (7 at 2.85 to 2.87 and 6 at 3.29 to 3.32 Å) and 1 Ta at 2.88 Å"}, "lowest_mixture_of_other_formulas": [{"formula": "Nb", "share_of_atoms": 0.667}, {"formula": "Ta3Nb13", "space_group": "Amm2", "share_of_atoms": 0.333, "formation_energy_eV_per_atom": -0.003, "structure_is_from": "Alexandria"}], "energy_above_that_mixture_meV_per_atom": 1}, "structure": {"cell": {"a": 6.61, "b": 9.327, "c": 9.354}, "sites": [["Ta", "2a", 0, 0, 0], ["Nb", "2b", 0.5, 0, 0], ["Nb", "2c", 0.5, 0, 0.5], ["Nb", "2d", 0, 0, 0.5], ["Nb", "4e", 0.25, 0.25, 0], ["Nb", "4f", 0.25, 0.25, 0.5], ["Nb", "8n", 0, 0.2483, 0.2481], ["Nb", "8o", 0.2514, 0, 0.2512]], "relaxed_in": "r²SCAN", "before_relaxation": {"source": "a guess, made by putting other elements into another crystal's structure, and relaxing or resizing it with learned potentials", "space_group": "Cmmm", "cell": {"a": 6.615, "b": 9.48, "c": 9.307}, "sites": [["Ta", "2a", 0, 0, 0], ["Nb", "2b", 0.5, 0, 0], ["Nb", "2c", 0.5, 0, 0.5], ["Nb", "2d", 0, 0, 0.5], ["Nb", "4e", 0.25, 0.25, 0], ["Nb", "4f", 0.25, 0.25, 0.5], ["Nb", "8n", 0, 0.248, 0.2489], ["Nb", "8o", 0.2513, 0, 0.2504]]}}, "notes_on_the_results": {"notes": ["The relaxed crystal is itself among the listed phases, one built by analogy with a form of HfTaNb₁₄.", "No lower state came from starting with parallel or opposed spins."]}, "run_times": {"relaxation_and_ground_state": ["The learned potential PET-MAD, first guess at the structure, which DFT may not use (16 atoms): 18 s on 4 vCPUs (AMD EPYC).", "r²SCAN single point, 2 runs (16 atoms): 14 s (32 k-points, spin-polarised) and 14 s (144 k-points, light settings) on 4 vCPUs (AMD EPYC).", "r²SCAN single point, 22 runs (16 atoms): from 7 s to 27 s (both of those: 144 k-points, spin-polarised, light settings) on 16 vCPUs (AMD EPYC), summing to 4.7 min.", "r²SCAN relaxation, 2 runs (16 atoms): 21 s (144 k-points, 13 steps) and 31 s (768 k-points, 6 steps) on 16 vCPUs (AMD EPYC).", "r²SCAN single point with band energies (16 atoms, 144 k-points, bands at 140 k-points): 16 s on 16 vCPUs (AMD EPYC).", "r²SCAN single point with density of states (16 atoms, 75 k-points, 600-point k-mesh for the density of states): 11 s on 16 vCPUs (AMD EPYC).", "r²SCAN+SOC single point with density of states (16 atoms, 75 k-points, 600-point k-mesh for the density of states): 45 s on 16 vCPUs (AMD EPYC).", "Together these used 1.9 vCPU-hours."]}}